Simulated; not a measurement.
{"material": "CuPd(110) on Si₂N₂O(110) (sinoite structure)", "family": "metal films on covalent crystals", "design": {"metal": "CuPd(110)", "substrate": "Si2N2O(110)"}, "interface": "CuPd(110) on Si₂N₂O(110) (sinoite structure)", "metal_structure": "caesium chloride", "model": "A clean film on a clean face, at 0 K. It is strained to a common cell with at least six of its atoms to a layer, and never to a smaller one or a multiple of that, even where the two lattices match, so it usually meets the face at many different sites. The work of adhesion is the work to part them, or twice the metal's surface energy if that is less. The contact angle follows from it by the Young–Dupré equation.", "method": "r²SCAN+rVV10 with PAW at 450 eV, in the DFT code. The learned potential PET-MAD searched for the face's reconstruction and the film's placing, and DFT relaxed the lowest that it found, with the ceramic's lower half held and the film's outer layers rigid. There is no dipole correction. Each material's crystal and surface energy, and an insulator's band edges, were calculated once beforehand, and aren't among this design's timed runs.", "check_against_measurements": {"summary": "This method failed its check. The work of adhesion was compared with published wetting, mostly read at second hand. Nearly all is of liquid drops, whose works were divided by 0.78, the median ratio of the liquids' measured tensions to the calculated surface energies. On 27 pairs, changes were 0.65 J/m² off, where 0.45 was allowed and predicting none gives 0.61, and the values were 0.7 J/m² too high on average, perhaps because the measured faces were oxidised. Changes of metal on one crystal were 0.44 off, against 0.70, and changes of crystal 0.92, against 0.36. The angle was not scored, and the height and the barrier are unchecked. Only six of the listed crystals were compared, and no film of Sb, Bi or a compound.", "properties": {}}, "warnings": ["The film is perfectly ordered, and none of its elements is let gather at a face. Its contact angle is only formal."], "work_of_adhesion_J_per_m2": 1.94, "work_to_part_J_per_m2": 1.94, "work_to_part_before_sides_relax_J_per_m2": 2.75, "work_to_part_by_PET_MAD_J_per_m2": 1.52, "given_back_as_sides_relax_J_per_m2": {"film": 0.1, "ceramic": 0.7}, "contact_angle_degrees": 90, "metal_surface_energy_J_per_m2": 1.95, "ceramic_surface_energy_mean_of_both_faces_J_per_m2": 2.17, "first_layer_above_highest_ceramic_atom_angstrom": 1.77, "first_layer_to_nearest_ceramic_atom": {"Cu–N": {"least_angstrom": 1.96, "mean_angstrom": 2.85, "film_atoms": 6, "film_atoms_near_the_least": 2, "near_means_within_angstrom": 0.35}, "Cu–Si": {"least_angstrom": 2.35, "mean_angstrom": 2.82, "film_atoms": 6, "film_atoms_near_the_least": 2, "near_means_within_angstrom": 0.35}, "Cu–O": {"least_angstrom": 2.48, "mean_angstrom": 3.25, "film_atoms": 6, "film_atoms_near_the_least": 2, "near_means_within_angstrom": 0.35}, "Pd–N": {"least_angstrom": 2.05, "mean_angstrom": 2.7, "film_atoms": 6, "film_atoms_near_the_least": 2, "near_means_within_angstrom": 0.35}, "Pd–Si": {"least_angstrom": 2.26, "mean_angstrom": 2.68, "film_atoms": 6, "film_atoms_near_the_least": 3, "near_means_within_angstrom": 0.35}, "Pd–O": {"least_angstrom": 2.53, "mean_angstrom": 3.28, "film_atoms": 6, "film_atoms_near_the_least": 1, "near_means_within_angstrom": 0.35}}, "in_the_top_angstrom_of_a_cell_of_the_bare_face": "1 N, 1 Si and 1 O", "area_angstrom2": 75.8, "film_principal_strains": [0.0146, 0.0003], "angle_as_laid_between_film_shortest_in_plane_bond_and_face_shortest_repeat_degrees": 19.7, "k_mesh": [5, 2, 1], "electron_barrier_with_HSE06_edges_eV": 4.35, "ceramic_HSE06_gap_on_its_mesh_eV": 6.68, "barrier_range_over_the_middle_atoms_eV": 0.38, "barrier_definition": "The bulk's HSE06 conduction edge, lined up on the electrostatic potential at the slab's middle atoms, less the slab's r²SCAN+rVV10 Fermi level. The range is the span of those atoms' line-ups. That span is between single sites of a thin, relaxed slab, and isn't the mean's error. In 173 test designs the innermost atoms alone moved the mean by at most about 0.25 eV.", "bulk_HSE06_and_r2SCAN_edges_seconds_on_16_CPUs": 11, "crystals": ["Si₂N₂O is indexed in Cmc21, with a = 8.867 Å, b = 5.481 Å, c = 4.845 Å, as DFT relaxed it. It started from the Crystallography Open Database's entry 2000185, which PET-MAD relaxed first.", "CuPd is indexed in Pm-3m, with a = 2.966 Å, as DFT relaxed it. It started from the Crystallography Open Database's entry 9008813, which PET-MAD relaxed first."], "structure_relaxed_by_PET_MAD": {"cell_angstrom": [[0.0, 5.212, 0.0], [-14.535, 0.0, 0.0], [0.0, 0.0, 27.019]], "elements": ["N", "N", "N", "Si", "Si", "Si", "O", "O", "O", "N", "N", "N", "Si", "Si", "Si", "Si", "Si", "Si", "N", "N", "N", "O", "O", "O", "Si", "Si", "Si", "N", "N", "N", "N", "N", "N", "Si", "Si", "Si", "O", "O", "O", "N", "N", "N", "Si", "Si", "Si", "Si", "Si", "Si", "N", "N", "N", "O", "O", "O", "Si", "Si", "Si", "N", "N", "N", "Pd", "Pd", "Pd", "Pd", "Pd", "Pd", "Cu", "Cu", "Cu", "Cu", "Cu", "Cu", "Pd", "Pd", "Pd", "Pd", "Pd", "Pd", "Cu", "Cu", "Cu", "Cu", "Cu", "Cu", "Pd", "Pd", "Pd", "Pd", "Pd", "Pd", "Cu", "Cu", "Cu", "Cu", "Cu", "Cu", "Pd", "Pd", "Pd", "Pd", "Pd", "Pd", "Cu", "Cu", "Cu", "Cu", "Cu", "Cu"], "positions_angstrom": [[-8.956, 3.495, 5.5], [-4.111, 3.495, 5.5], [-13.801, 3.495, 5.5], [-7.454, 3.856, 5.913], [-2.609, 3.856, 5.913], [-12.299, 3.856, 5.913], [-6.872, 0.126, 6.029], [-2.026, 0.126, 6.029], [-11.716, 0.126, 6.029], [-6.505, 2.692, 6.653], [-1.66, 2.692, 6.653], [-11.35, 2.692, 6.653], [-4.81, 2.925, 6.9], [-14.5, 2.925, 6.9], [-9.655, 2.925, 6.9], [-7.26, 1.242, 7.186], [-2.415, 1.242, 7.186], [-12.105, 1.242, 7.186], [-8.94, 1.427, 7.472], [-4.095, 1.427, 7.472], [-13.785, 1.427, 7.472], [-9.468, 4.005, 8.137], [-4.623, 4.005, 8.137], [-14.313, 4.005, 8.137], [-4.847, 0.339, 8.589], [-0.002, 0.339, 8.589], [-9.692, 0.339, 8.589], [-6.523, 0.718, 8.65], [-1.678, 0.718, 8.65], [-11.368, 0.718, 8.65], [-8.937, 0.521, 10.127], [-4.097, 0.52, 10.127], [-13.784, 0.536, 10.127], [-7.262, 0.891, 10.211], [-2.433, 0.958, 10.192], [-12.11, 0.903, 10.205], [-6.994, 2.396, 10.764], [-2.253, 2.528, 10.578], [-11.872, 2.427, 10.712], [-6.518, 5.005, 11.32], [-1.672, 5.1, 11.332], [-11.353, 5.012, 11.308], [-4.846, 5.26, 11.605], [-14.522, 5.29, 11.614], [-9.676, 5.209, 11.59], [-7.24, 3.541, 11.906], [-2.429, 3.598, 11.814], [-12.101, 3.552, 11.877], [-8.931, 3.765, 12.151], [-4.09, 3.847, 12.203], [-13.772, 3.844, 12.175], [-9.354, 1.143, 12.72], [-4.542, 1.244, 12.672], [-14.096, 1.225, 12.715], [-4.837, 2.732, 13.293], [-0.04, 2.723, 13.206], [-9.721, 2.662, 13.219], [-6.504, 3.088, 13.393], [-1.691, 2.907, 13.144], [-11.375, 3.011, 13.321], [-14.011, 4.292, 15.11], [-26.055, 6.524, 15.174], [-16.422, 2.834, 15.207], [-21.226, 4.518, 15.147], [-18.792, 6.527, 15.23], [-23.639, 2.953, 15.383], [-16.37, 5.443, 15.267], [-14.002, 6.926, 15.309], [-18.726, 3.915, 15.274], [-23.632, 5.547, 15.178], [-21.389, 7.089, 14.975], [-26.002, 3.941, 15.064], [-15.204, 6.342, 17.384], [-12.744, 2.913, 17.283], [-17.601, 4.674, 17.379], [-22.4, 6.425, 17.269], [-20.042, 2.86, 17.28], [-24.896, 4.642, 17.282], [-15.19, 3.742, 17.314], [-12.772, 5.501, 17.198], [-17.598, 7.287, 17.343], [-22.406, 3.868, 17.38], [-20.041, 5.467, 17.256], [-24.884, 7.21, 17.37], [-13.957, 4.631, 19.422], [-26.069, 6.369, 19.422], [-16.379, 2.894, 19.422], [-21.224, 4.631, 19.422], [-18.802, 6.369, 19.422], [-23.647, 2.894, 19.422], [-16.379, 5.5, 19.422], [-13.957, 7.237, 19.422], [-18.802, 3.763, 19.422], [-23.647, 5.5, 19.422], [-21.224, 7.237, 19.422], [-26.069, 3.763, 19.422], [-15.168, 6.369, 21.519], [-12.746, 2.894, 21.519], [-17.591, 4.631, 21.519], [-22.436, 6.369, 21.519], [-20.013, 2.894, 21.519], [-24.858, 4.631, 21.519], [-15.168, 3.763, 21.519], [-12.746, 5.5, 21.519], [-17.59, 7.237, 21.519], [-22.436, 3.763, 21.519], [-20.013, 5.5, 21.519], [-24.858, 7.237, 21.519]]}, "structure_relaxed_by_DFT": {"cell_angstrom": [[0.0, 5.212, 0.0], [-14.535, 0.0, 0.0], [0.0, 0.0, 27.019]], "elements": ["N", "N", "N", "Si", "Si", "Si", "O", "O", "O", "N", "N", "N", "Si", "Si", "Si", "Si", "Si", "Si", "N", "N", "N", "O", "O", "O", "Si", "Si", "Si", "N", "N", "N", "N", "N", "N", "Si", "Si", "Si", "O", "O", "O", "N", "N", "N", "Si", "Si", "Si", "Si", "Si", "Si", "N", "N", "N", "O", "O", "O", "Si", "Si", "Si", "N", "N", "N", "Pd", "Pd", "Pd", "Pd", "Pd", "Pd", "Cu", "Cu", "Cu", "Cu", "Cu", "Cu", "Pd", "Pd", "Pd", "Pd", "Pd", "Pd", "Cu", "Cu", "Cu", "Cu", "Cu", "Cu", "Pd", "Pd", "Pd", "Pd", "Pd", "Pd", "Cu", "Cu", "Cu", "Cu", "Cu", "Cu", "Pd", "Pd", "Pd", "Pd", "Pd", "Pd", "Cu", "Cu", "Cu", "Cu", "Cu", "Cu"], "positions_angstrom": [[-8.956, 3.495, 5.5], [-4.111, 3.495, 5.5], [-13.801, 3.495, 5.5], [-7.454, 3.856, 5.913], [-2.609, 3.856, 5.913], [-12.299, 3.856, 5.913], [-6.872, 0.126, 6.029], [-2.026, 0.126, 6.029], [-11.716, 0.126, 6.029], [-6.505, 2.692, 6.653], [-1.66, 2.692, 6.653], [-11.35, 2.692, 6.653], [-4.81, 2.925, 6.9], [-14.5, 2.925, 6.9], [-9.655, 2.925, 6.9], [-7.26, 1.242, 7.186], [-2.415, 1.242, 7.186], [-12.105, 1.242, 7.186], [-8.94, 1.427, 7.472], [-4.095, 1.427, 7.472], [-13.785, 1.427, 7.472], [-9.468, 4.005, 8.137], [-4.623, 4.005, 8.137], [-14.313, 4.005, 8.137], [-4.847, 0.339, 8.589], [-0.002, 0.339, 8.589], [-9.692, 0.339, 8.589], [-6.523, 0.718, 8.65], [-1.678, 0.718, 8.65], [-11.368, 0.718, 8.65], [-8.939, 0.523, 10.131], [-4.102, 0.526, 10.128], [-13.784, 0.531, 10.126], [-7.262, 0.898, 10.209], [-2.435, 0.962, 10.186], [-12.11, 0.906, 10.203], [-6.98, 2.404, 10.75], [-2.247, 2.532, 10.566], [-11.871, 2.433, 10.7], [-6.525, 5.013, 11.328], [-1.679, 5.104, 11.327], [-11.356, 5.015, 11.312], [-4.848, 5.264, 11.605], [-14.526, 5.284, 11.609], [-9.676, 5.196, 11.589], [-7.245, 3.538, 11.895], [-2.439, 3.602, 11.795], [-12.11, 3.55, 11.868], [-8.941, 3.738, 12.131], [-4.098, 3.839, 12.183], [-13.778, 3.837, 12.169], [-9.335, 1.112, 12.735], [-4.517, 1.238, 12.675], [-14.116, 1.222, 12.701], [-4.831, 2.729, 13.293], [-0.042, 2.717, 13.213], [-9.721, 2.636, 13.214], [-6.503, 3.074, 13.378], [-1.69, 2.932, 13.131], [-11.378, 2.976, 13.3], [-13.992, 4.376, 15.096], [-26.066, 6.552, 15.117], [-16.405, 2.838, 15.175], [-21.234, 4.531, 15.105], [-18.806, 6.496, 15.197], [-23.629, 2.973, 15.357], [-16.379, 5.443, 15.215], [-14.0, 7.015, 15.305], [-18.722, 3.888, 15.254], [-23.645, 5.573, 15.093], [-21.402, 7.094, 14.923], [-25.972, 3.977, 14.982], [-15.209, 6.329, 17.319], [-12.724, 2.958, 17.225], [-17.59, 4.668, 17.308], [-22.406, 6.401, 17.192], [-20.042, 2.841, 17.214], [-24.887, 4.661, 17.209], [-15.182, 3.723, 17.255], [-12.757, 5.547, 17.158], [-17.596, 7.284, 17.282], [-22.398, 3.855, 17.326], [-20.037, 5.445, 17.212], [-24.883, 7.213, 17.301], [-13.961, 4.638, 19.339], [-26.073, 6.375, 19.339], [-16.383, 2.901, 19.339], [-21.228, 4.638, 19.339], [-18.806, 6.375, 19.339], [-23.651, 2.901, 19.339], [-16.383, 5.507, 19.339], [-13.961, 7.244, 19.339], [-18.806, 3.769, 19.339], [-23.651, 5.507, 19.339], [-21.228, 7.244, 19.339], [-26.073, 3.769, 19.339], [-15.172, 6.375, 21.436], [-12.75, 2.901, 21.436], [-17.594, 4.638, 21.436], [-22.439, 6.375, 21.436], [-20.017, 2.901, 21.436], [-24.862, 4.638, 21.436], [-15.172, 3.769, 21.436], [-12.75, 5.507, 21.436], [-17.594, 7.244, 21.436], [-22.439, 3.769, 21.436], [-20.017, 5.507, 21.436], [-24.862, 7.244, 21.436]]}, "run_times": ["search of a film's placings with PET-MAD (108 atoms): 72 s on 16 vCPUs (AMD EPYC).", "r²SCAN+rVV10 relaxation of a slab, 5 runs (48 to 108 atoms): 30 to 319 s each on 16 vCPUs (AMD EPYC, Intel Xeon).", "r²SCAN+rVV10 levels of a slab (108 atoms): 65 s on 16 vCPUs (AMD EPYC)."]}